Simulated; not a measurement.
{"formula": "Pu2BrCl5", "space_group": "Pm", "property": "magnetic ground state among collinear orders", "method": {"name": "r²SCAN+U (U = 1 eV on Pu)", "program": "dft", "known_error": "Our tests don't give its error for the magnetic order of a compound of Np or Pu, and it can choose the wrong order, or give one to a crystal that really has none."}, "notes": ["The moments are spins alone, and a site's is that within a sphere whose radius is about 0.4 of its atom's shortest bond.", "A label such as Pu1 counts that element's sites, in the structure's order.", "The values with spin–orbit coupling rest on a further run, with no atom moved and the spins started along c. All the others leave it out. A small change in an actinide's spin doesn't show that the coupling matters little.", "The moments on plutonium are the spins alone, without the orbital moment, which opposes the spin and is usually as large or larger. The real moments on plutonium, and their order, may be quite different, or they may vanish. With five 5f electrons plutonium's real moment is about 1 μB at most, and with six it is zero, so a larger spin here doesn't mean a larger real moment.", "With spin–orbit coupling a gap in r²SCAN+U is usually too narrow, so it needn't be nearer the real one than the gap without."], "caution": "Some of these results are doubtful; see the notes after them.", "structure": {"cell": {"a": 7.397, "b": 4.315, "c": 7.5, "beta": 118.4}, "sites": [["Pu", "1a", 0, 0, 0], ["Pu", "1b", 0.3366, 0.5, 0.6684], ["Br", "1a", 0.3919, 0, 0.4142], ["Cl", "1a", 0.0652, 0, 0.6406], ["Cl", "1a", 0.5834, 0, 0.9434], ["Cl", "1b", 0.2709, 0.5, 0.0184], ["Cl", "1b", 0.7657, 0.5, 0.7378], ["Cl", "1b", 0.9802, 0.5, 0.2567]], "relaxed_in": "r²SCAN+U (U = 1 eV on Pu)", "starting_structure": "a calculated one from the Open Quantum Materials Database"}, "values": {"magnetic_order": "ferromagnetic", "kind_of_order_is_decided_in_this_method": true, "net_moment_μB_per_formula_unit": 10.0, "magnetisation_T": 0.55, "site_moments_μB": {"Pu1": 4.8, "Pu2": 4.8, "Br": -0.03}, "with_spin_orbit": {"sizes_of_spin_moments_μB": {"Pu": 4.63}, "net_spin_moment_μB_per_formula_unit": 9.68}, "without_it_on_the_same_k_points": {"sizes_of_spin_moments_μB": {"Pu": 4.8}, "net_spin_moment_μB_per_formula_unit": 10.0}, "list_of_orders": [{"order": "parallel spins", "energy_meV_per_magnetic_atom": 0}, {"order": "spins opposed in none of the Pu1–Pu1 pairs at 4.32 Å, none of the Pu1–Pu2 pairs at 4.79 Å, none at 4.83 Å and all at 4.91 Å", "energy_meV_per_magnetic_atom": 1.5}, {"order": "spins opposed in none of the Pu1–Pu1 pairs at 4.32 Å, half of the Pu1–Pu2 pairs at 4.79 Å, none at 4.83 Å and half at 4.91 Å", "energy_meV_per_magnetic_atom": 1.6}, {"order": "spins opposed in all of the Pu1–Pu1 pairs at 4.32 Å, half of the Pu1–Pu2 pairs at 4.79 Å, half at 4.83 Å and half at 4.91 Å", "energy_meV_per_magnetic_atom": 3.1}]}, "ground_state": {"method": "r²SCAN+U", "program": "dft", "energy_above_hull_meV_per_atom": 3}, "notes_on_the_results": {"notes": ["By their coarse meshes of k-points, the list's energies can be several meV off.", "This is the lowest state found from 13 collinear starts. The list's distances and energies, per Pu, are from rougher runs with fewer k-points, on the structure relaxed from parallel spins. With the full k-points, and relaxed only where that promised a gain, the best other state lies 1.5 meV per Pu higher. The list leaves out further states, from +1.6 up.", "The electrons with a U may settle in several states, and this is the lowest that a search found in this cell."]}}